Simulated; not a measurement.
{"formula": "Y3Co7Si2", "space_group": "R-3m", "property": "electric field gradients and quadrupole couplings", "method": {"name": "r²SCAN", "program": "dft", "known_error": "In our tests on 74 crystals, none a known magnet or with a U, 83 quadrupole couplings lay typically 10% from the measured ones, but small ones can be far off, and in four salts with nearly degenerate d orbitals Fe's Mössbauer splittings were mostly 1.6 to 3 times too large."}, "notes": ["The gradients are for atoms at rest. Vzz is the tensor's principal value of largest size. A coupling is the size of eQVzz/h, for the isotope's tabulated quadrupole moment Q (Stone, IAEA, INDC(NDS)-0833, 2021). A site's number counts its element's sites in the structure's order.", "The gradients are those of the magnetic state, whose order, uneven filling of the orbitals or slight distortion can give a site a gradient or an asymmetry that the structure's symmetry forbids. Where it makes a site's atoms differ, the largest is given. An NQR line leaves out the hyperfine field of that order, which would split it.", "The remaining notes are on the crystal's structure and ground state.", "r²SCAN puts the magnetic metals Cr, Fe and Co too low in energy beside many of their compounds, so one that has been made can seem unstable, most of all where that element is among its competing phases.", "r²SCAN can give a metal moments that are too large, or that the real one lacks, and can choose the wrong order."], "caution": "Some of these results are doubtful; see the notes after them.", "structure": {"cell": {"a": 5.136, "c": 22.945}, "sites": [["Y", "3a", 0, 0, 0], ["Y", "6c", 0, 0, 0.1411], ["Co", "3b", 0, 0, 0.5], ["Co", "18h", 0.1637, 0.8363, 0.4124], ["Si", "6c", 0, 0, 0.3306]], "relaxed_in": "r²SCAN", "starting_structure": "a calculated one from the Alexandria database"}, "values": {"sites": {"Y1": {"Vzz_1e21_V_per_m2": 4.13, "asymmetry": 0.0}, "Y2": {"Vzz_1e21_V_per_m2": 0.19, "asymmetry": 0.0}, "Co1": {"Vzz_1e21_V_per_m2": -1.69, "asymmetry": 0.0, "Vzz_axis": "along c", "isotope": "59Co", "quadrupole_coupling_size_MHz": 17.2, "highest_NQR_line_MHz": 3.68}, "Co2": {"Vzz_1e21_V_per_m2": -3.08, "asymmetry": 0.49, "Vzz_axis": "along its bonds to Co and Si", "isotope": "59Co", "quadrupole_coupling_size_MHz": 31.2, "highest_NQR_line_MHz": 6.53}, "Si": {"Vzz_1e21_V_per_m2": -3.62, "asymmetry": 0.0}}}, "ground_state": {"method": "r²SCAN", "program": "dft", "energy_above_hull_meV_per_atom": 88, "magnetic_order": "antiferromagnetic"}, "notes_on_the_results": {"notes": ["By Löwdin's projections, Co1's d orbitals hold 7.71 electrons, and dxy + dx²−y² − (dxz + dyz)/2 − dz² is +0.17, with z along the axis of Vzz; Co2's d orbitals hold 7.86 electrons, and dxy + dx²−y² − (dxz + dyz)/2 − dz² is −0.02, with z along the axis of Vzz. These counts move charge from anions to cations, so they compare only between sites with like neighbours, and to about 0.03 electron. A positive imbalance makes Vzz more positive, but uneven p orbitals, which aren't counted, often outweigh it.", "At Y1, Y2 and Si, a coarser mesh of k-points may change the gradient by up to a quarter, or by 0.04 × 10²¹ V/m² where it is small."]}, "run_times": {"this_property": ["r²SCAN single point with electric field gradients, 2 runs (24 atoms, spin-polarised): 73 s (338 k-points) and 91 s (675 k-points) on 16 vCPUs (AMD EPYC).", "r²SCAN single point (24 atoms, 392 k-points, spin-polarised): 83 s on 16 vCPUs (AMD EPYC).", "Together these used 66 vCPU-minutes."]}}